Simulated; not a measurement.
{"property": "capture of carriers at a defect's level", "host": "wurtzite AlN", "formula": "AlN", "space_group": "P6_3mc", "defect": "Zr on a site of Al next to an interstitial H", "symbol": "Zr_Al–H_i", "level": "(0/-1)", "series": ["Capture at the levels of Zr_Al–H_i in wurtzite AlN", "Capture at the (0/-1) level of Zr_Al in wurtzite AlN, alone and with a neighbouring defect", "Capture at the (0/-1) level of H_i in wurtzite AlN, alone and with a neighbouring defect"], "method": "Every value is calculated by DFT, and not measured, in our plane-wave PAW DFT code. Each is under its method's name: the screened hybrid HSE06; DD-r²SCAN, which is r²SCAN with a share of 1/ε∞ = 0.236 of unscreened exact exchange; the middle-range hybrid HISS; or plain r²SCAN, whose gap is too narrow. The cell has 160 sites, on r²SCAN's lattice, with one mean-value k-point and smooth cutoffs centred on 480 eV (HSE06 and HISS) and 510 eV (DD-r²SCAN and r²SCAN). Each charge's start came from a search of many sites, shapes and spins in r²SCAN and HSE06, on an earlier build. HSE06 relaxed those starts. To find two states that a downhill path joins, one charge's structure is then given the other charge and relaxed. Each method relaxed both states at those spins, and followed each along the line through the minima, with closed shells kept unpolarised. Lower electronic states were searched for at both minima's structures, and not at the other points. The points take a looser SCF tolerance than the default, which moved a test's energy by under 0.2 meV. Where the carrier leaves its orbital on the defect, the difference of the two curves is extended as a straight line. Levels have Kumagai and Oba's correction (Phys. Rev. B 89, 195205), and count from that method's own band edges. The ions beyond the cell are added, as a second vibration that a point charge displaces, to the relaxation energies, Huang–Rhys factors, light, barriers and cross-sections. Cross-sections follow Alkauskas, Yan and Van de Walle (Phys. Rev. B 90, 075202), on each method's anharmonic curves. All take HSE06's electron–phonon coupling with the bands within 26 meV of the edge, uncorrected for the cell's charge, and a point charge's Sommerfeld factor at HSE06's harmonic mean mass. That analysis is by our own code. There is no spin–orbit coupling, dispersion term, vibrational entropy or narrowing of the gap by vibrations.", "lab_check": {"result": "This kind missed most of the marks that were set before it was compared with measurements. Only its levels passed. The figures are HSE06's, mostly for Si, Ge and GaN, and no gate oxide or silicon nitride was checked.", "levels": "Passed in HSE06 and DD-r²SCAN, and missed in the other two. 55 of 57 were found, and missed by 0.13 eV on average (10% of the gap), and by up to 0.67. DD-r²SCAN's missed by 0.13, HISS's by 0.18 and r²SCAN's by 0.28. Differences within a host missed by 0.14 eV, which is 90% of their mean size, though those over 0.2 eV had the right sign in 93% of pairs. The only three in oxides (Ga₂O₃ and ZnO) were all about 0.4 eV too shallow (34 to 71% of their depth). HSE06's gaps of GaN and AlN are 8% too narrow, and the other hybrids' 5 to 16% too wide. Oxides' gaps may be further off.", "relaxation_energies": "Missed. 20 were too large by 0.17 eV on average (53% of the measured mean), as an offset and not a factor, and the other hybrids' were larger still. In GaN about 0.07 eV of that comes from how the measured ones are defined. Changes within a host were good to 28%, and those over 0.1 eV had the right sign in 96% of pairs. Ten phonon energies were 37% too low, largely as they leave out the ions beyond the cell.", "light": "Missed. All 16 energies were too low, by 0.45 eV on average (17%; DD-r²SCAN's missed by 12% and HISS's by 11%) and by up to 1.3 in ZnO, though changes over 0.2 eV within a host all had the right sign. Ten widths in GaN were within 11% on average, but their order was unreliable.", "cross_sections": "Missed badly. 30 of 44 got a value. The 16 that release under three times their relaxation energy were off by a median factor of 10, and by up to 10⁵. The other 14 were off by a median factor of about 6,000, and by up to 10¹⁰ or more, nearly all too low, as were all 7 at attractive centres.", "barriers": "Missed. The cross-sections' own had a value for only 11, which missed by 0.02 eV on average, or as much as their size. Of the 16 classical barriers on the curves, 8 were under 0.1 eV, and the rest were 0.12 to 2.3 eV. So a high barrier or a small cross-section here doesn't show that the real capture is slow."}, "known_error": "A random sample, of 69 levels of 25 defects, was repeated in HSE06 in a cell about twice as large, at one k-point. In gaps over 2 eV the levels moved by 0.3% of the gap on average, the relaxation energies by 1.5% of their mean and the barriers by 5% of theirs. In narrower gaps those were 1.3%, 7% and 27%, the last mostly in a few cases. Cross-sections typically moved under twofold, but at worst by over 10⁵ (in Ge). By the later, fuller set of those repeats, about one in nine distances between the minima, and one in seven Huang–Rhys factors, moved by 10% or more. Searching 26 crossings in all coordinates changed their barriers by about 20% of their mean, and lowered 5 by over 0.1 eV. In a small cell, VASP's HSE06 repeated 172 sums of the two relaxation energies to 0.3% of their mean in the wider gaps, and to 0.5% in the narrower. In one more it ended in another electronic state, and was 55% higher. A barrier that rests on an extended curve is rough. Searching 61 defects again, with three times the random moves, found a lower state at 7 of their 183 stable charges (4%).", "definitions": "Q is the mass-weighted distance along the straight line from the higher charge's minimum (x = 0) to the lower's (x = 1). A charge's relaxation energy is its energy at the other's structure above its own minimum. Its phonon energy is from the cell's curvature along Q about that minimum, and its Huang–Rhys factor counts the phonons in its relaxation. A barrier on the curves is the least classical energy at which the two states meet, with the carrier at its band's edge. Tunnelling or a crossing off the line can make a real activation energy far lower, and a repulsive centre's field adds to it. Marcus's is (released − λ)²/4λ, for the mean relaxation energy λ, where the two are within twofold. A capture is inverted if it releases more than the final charge's relaxation energy. Light's energies are vertical ones, between the level and that band's edge. They're given where they lie in the gap and both charges keep the carrier on the defect, and don't show that it glows. A width is at half height, for a Gaussian. It takes one vibration along the line for all those in the cell, and so is narrower than they would give wherever soft and stiff ones both take part. A cross-section is for direct capture by many phonons alone, into one final structure, and is the coefficient over √(3kT/m), with the density-of-states mass. It leaves out capture through excited or hydrogen-like states, other vibrations, Auger capture and light, so a real one can be far larger. The carrier is taken to be in its band, though many oxides trap holes by themselves. A host's atom between the sites, with an empty site beside it, has sometimes just swung aside by about 1 Å, with its bonds whole. A small v is a vacancy.", "band_gap_eV": {"HSE06": 5.59, "DD-r²SCAN": 6.65, "HISS": 6.62, "r²SCAN": 4.91}, "level_above_valence_band_eV": {"HSE06": 5.11, "DD-r²SCAN": 5.64, "HISS": 5.61, "r²SCAN": 4.58}, "distance_between_the_minima_u½Å": {"HSE06": 1.39, "DD-r²SCAN": 1.36, "HISS": 1.26, "r²SCAN": 1.48}, "longest_move_of_an_atom_Å": {"HSE06": 0.11, "DD-r²SCAN": 0.11, "HISS": 0.1, "r²SCAN": 0.11}, "part_of_each_relaxation_energy_from_ions_beyond_the_cell_eV": 0.2, "states": [{"charge": 0, "net_spin_μB": 0, "structure_in_HSE06": "One H lies between the sites, with 2 Al at 1.81 to 1.82 Å and 1 Zr at 1.86 Å. One Zr lies on a 4-fold site of Al, with 1 H at 1.86 Å and 5 N at 2.04 to 2.92 Å. Those two atoms are 1.86 Å apart.", "relaxation_energy_eV": {"HSE06": 0.77, "DD-r²SCAN": 0.8, "HISS": 0.81, "r²SCAN": 0.77}, "phonon_energy_meV": {"HSE06": 50, "DD-r²SCAN": 53, "HISS": 57, "r²SCAN": 47}, "Huang_Rhys_factor": {"HSE06": 13.0, "DD-r²SCAN": 13.0, "HISS": 12.0, "r²SCAN": 14.0}}, {"charge": -1, "net_spin_μB": 1, "structure_in_HSE06": "One H lies between the sites, with 2 Al at 1.77 to 1.78 Å and 1 Zr at 1.85 Å. One Zr lies on a 4-fold site of Al, with 1 H at 1.85 Å and 5 N at 2.09 to 2.81 Å. Those two atoms are 1.85 Å apart.", "relaxation_energy_eV": {"HSE06": 0.73, "DD-r²SCAN": 0.77, "HISS": 0.78, "r²SCAN": 0.71}, "phonon_energy_meV": {"HSE06": 49, "DD-r²SCAN": 51, "HISS": 56, "r²SCAN": 46}, "Huang_Rhys_factor": {"HSE06": 13.0, "DD-r²SCAN": 13.0, "HISS": 12.0, "r²SCAN": 13.0}}], "electron_capture": {"reaction": "Zr_Al–H_i(0) + e⁻ → Zr_Al–H_i(-1)", "centre": "neutral", "energy_released_eV": {"HSE06": 0.48, "DD-r²SCAN": 1.01, "HISS": 1.0, "r²SCAN": 0.33}, "barrier_rests_on_an_extended_curve_in": "DD-r²SCAN and HISS", "barrier_on_the_curves_eV": {"HSE06": 0.02, "DD-r²SCAN": 0.02, "HISS": 0.02, "r²SCAN": 0.06}, "Marcus's_barrier_eV": {"HSE06": 0.02, "DD-r²SCAN": 0.02, "HISS": 0.01, "r²SCAN": 0.06}, "emitted_light_eV": {"DD-r²SCAN": 0.24, "HISS": 0.22}, "absorbed_light_that_frees_the_carrier_eV": {"HSE06": 1.25, "DD-r²SCAN": 1.81, "HISS": 1.81, "r²SCAN": 1.1}, "direct_multiphonon_cross_section_at_300_K_cm²": {"HSE06": 2.2e-16, "DD-r²SCAN": 3e-16, "HISS": 2.8e-16, "r²SCAN": 7.4e-17}, "its_range_among_the_hybrids_in_decades": 0.1, "in_HSE06": {"coupling_eV_per_u½Å": 0.014, "coupling_taken_at": "Zr_Al–H_i(-1)", "Sommerfeld_factor_at_300_K": 1.0, "coefficient_at_300_K_cm³_per_s": 4.7e-09, "cross_section_cm²": {"150 K": 3.3e-16, "450 K": 1.7e-16}, "its_activation_energy_near_300_K_eV": -0.02}}, "hole_capture": {"reaction": "Zr_Al–H_i(-1) + h⁺ → Zr_Al–H_i(0)", "centre": "attractive", "energy_released_eV": {"HSE06": 5.11, "DD-r²SCAN": 5.64, "HISS": 5.61, "r²SCAN": 4.58}, "barrier_on_the_curves_eV": {"HSE06": "over 2.5", "DD-r²SCAN": "over 2.5", "HISS": "over 2.5", "r²SCAN": "over 2.5"}, "Marcus's_barrier_eV": {"HSE06": "over 2.5", "DD-r²SCAN": "over 2.5", "HISS": "over 2.5", "r²SCAN": "over 2.5"}, "emitted_light_eV": {"HSE06": 4.34, "DD-r²SCAN": 4.83, "HISS": 4.81, "r²SCAN": 3.81}, "its_width_at_0_K_eV": {"HSE06": 0.53, "DD-r²SCAN": 0.55, "HISS": 0.56, "r²SCAN": 0.53}, "absorbed_light_that_frees_the_carrier_eV": {"DD-r²SCAN": 6.41, "HISS": 6.4}, "doubts_on_the_cross_section": "In HSE06 the capture releases over three times its relaxation energy, where one vibration gives far too little, and other routes usually take over. An attractive centre often captures much faster through its hydrogen-like states.", "direct_multiphonon_cross_section_at_300_K_cm²": {"HSE06": "under 1e-24", "DD-r²SCAN": "under 1e-24", "HISS": "under 1e-24", "r²SCAN": "under 1e-24"}, "in_HSE06": {"coupling_eV_per_u½Å": 0.0028, "coupling_taken_at": "Zr_Al–H_i(0)", "Sommerfeld_factor_at_300_K": 16.0}}, "agreement_between_methods": {"the_level_lies": {"in the gap's upper half": "HSE06, DD-r²SCAN, HISS and r²SCAN"}, "the_lower_barrier_on_the_curves_is": {"the electron's": "HSE06, DD-r²SCAN, HISS and r²SCAN"}, "the_electron's_capture_is": {"not inverted": "HSE06 and r²SCAN", "inverted": "DD-r²SCAN and HISS"}, "the_hole's_capture_is": {"inverted": "HSE06, DD-r²SCAN, HISS and r²SCAN"}, "range_of_λ_among_the_hybrids_as_percent_of_its_mean": 6}, "atoms_in_HSE06": {"orbital_that_takes_the_carrier": "By Löwdin's projections at x = 0.5 and one k-point, which can make like atoms differ, it has 69% on Zr1 (mostly d), and 2% on the half of the atoms that is furthest from the defect.", "bonds_and_near_distances_that_change_most_Å_from_0_to_-1": ["N3–Zr1 2.103 → 2.217", "N8–Zr1 2.922 → 2.814", "N4–Zr1 2.118 → 2.198", "N2–Zr1 2.044 → 2.093", "N1–Zr1 2.043 → 2.092", "Al3–N1 1.861 → 1.814"], "columns": "atom | place at x = 0, in Å from the defect's middle | move to x = 1, in Å | moments at x = 0 and 1, in μB | Bader charges likewise", "nearest_atoms": ["H1 | 0.75 0.43 0.35 | 0.01 0.00 -0.06 | 0.00 0.01 | -0.72 -0.76", "Zr1 | -0.75 -0.43 -0.35 | 0.03 0.02 -0.09 | 0.00 0.54 | 2.34 1.97", "Al1 | 2.25 -0.41 -0.23 | -0.03 0.00 -0.02 | 0.00 0.02 | 2.49 2.49", "Al2 | 0.78 2.16 -0.22 | -0.01 -0.02 -0.02 | 0.00 0.02 | 2.49 2.49", "N1 | 0.87 -1.51 -0.97 | 0.05 -0.09 0.02 | 0.00 0.04 | -2.26 -2.33", "N2 | -0.87 1.51 -0.96 | -0.05 0.09 0.02 | 0.00 0.04 | -2.26 -2.33", "N3 | -0.85 -0.49 1.75 | 0.02 0.01 0.02 | 0.00 0.02 | -2.29 -2.35", "N4 | -2.52 -1.46 -0.89 | -0.05 -0.03 -0.04 | 0.00 0.03 | -2.34 -2.39", "N5 | 2.37 1.37 -0.91 | 0.03 0.02 0.00 | 0.00 0.02 | -2.47 -2.48", "N6 | 2.33 -0.48 1.69 | 0.00 0.00 -0.01 | 0.00 0.00 | -2.47 -2.47", "N7 | 0.75 2.26 1.70 | 0.01 0.00 -0.01 | 0.00 0.00 | -2.47 -2.47", "N8 | -0.82 -0.47 -3.27 | -0.01 0.00 0.02 | 0.00 0.01 | -2.47 -2.50", "Al3 | 0.77 -3.24 -0.27 | 0.00 -0.04 0.02 | 0.00 0.01 | 2.48 2.48"]}, "curves_in_HSE06": {"columns": "x | Q in u½Å | the cell's energy in eV above its own minimum, of Zr_Al–H_i(0) | of Zr_Al–H_i(-1). Brackets mark a point that the curve leaves out, as one charge's electrons are changing their state there or before it, and a dash one that wasn't obtained.", "points": ["-2.07 | -2.88 | 2.608 | –", "-1.53 | -2.13 | 1.406 | –", "-1.01 | -1.41 | 0.605 | –", "-0.49 | -0.69 | 0.143 | (1.072)", "0.00 | 0.00 | 0.000 | 0.527", "0.25 | 0.35 | 0.036 | 0.300", "0.50 | 0.70 | 0.144 | 0.134", "0.75 | 1.04 | 0.321 | 0.034", "1.00 | 1.39 | 0.569 | 0.000", "1.51 | 2.10 | 1.282 | 0.143", "2.04 | 2.84 | 2.321 | 0.603", "2.58 | 3.59 | 3.680 | 1.401", "3.15 | 4.38 | 5.425 | 2.600"]}, "host_crystal": {"primitive_cell_Å": ["3.1071 0.0000 0.0000", "-1.5536 2.6908 0.0000", "0.0000 0.0000 4.9789"], "supercell_matrix": [[-4, 0, 0], [1, -2, 2], [2, 5, 0]], "nearest_image_Å": 12.4, "means_over_directions_in_r²SCAN": {"optical_permittivity": 4.24, "static_permittivity": 8.23, "mean_longitudinal_optical_phonon_meV": 113}, "masses_of_one_band_and_valley_in_HSE06": {"electron": {"density_of_states": 0.3, "harmonic_mean": 0.3}, "hole": {"density_of_states": 1.6, "harmonic_mean": 0.64}}}, "run_times": ["HSE06 relaxation and search for lower electronic states in our DFT code, 3 runs (161 atoms): 16 to 23 s each on one H100.", "HSE06 in our DFT code: both charges' relaxations, the points of both curves, and the searches for lower electronic states (161 atoms): 137 s on one H100.", "HSE06 relaxation of the perfect supercell, and band edges in the primitive cell, in our DFT code (160 atoms): 16 s on one H200.", "HSE06 electron–phonon couplings with the band edges in our DFT code (161 atoms): 92 s on one H100.", "DD-r²SCAN in our DFT code: both charges' relaxations, the points of both curves, and the searches for lower electronic states (161 atoms): 163 s on one H100.", "DD-r²SCAN relaxation of the perfect supercell, and band edges in the primitive cell, in our DFT code (160 atoms): 17 s on one H200.", "HISS in our DFT code: both charges' relaxations, the points of both curves, and the searches for lower electronic states (161 atoms): 198 s on one H100.", "HISS relaxation of the perfect supercell, and band edges in the primitive cell, in our DFT code (160 atoms): 34 s on one H200.", "r²SCAN in our DFT code: both charges' relaxations, the points of both curves, and the searches for lower electronic states (161 atoms): 495 s on 32 vCPUs (AMD EPYC 9755).", "r²SCAN relaxation of the perfect supercell, and band edges in the primitive cell, in our DFT code (160 atoms): 12 s on one H200."]}